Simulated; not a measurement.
{"formula": "MgInAlO4", "space_group": "P4_122", "property": "electronic permittivity and Born charges", "method": {"name": "HSE06 perturbation theory, with the ions held, on the structure from r²SCAN", "program": "dft", "known_error": "In our tests of HSE06 on 19 crystals without moments, the electronic permittivity was typically 2% from the measured one, and at worst 35% too low."}, "notes": ["The indices and the reflectance, at normal incidence, hold well below the gap and above the vibrations, and the polarisability is by Clausius and Mossotti's relation. A single permittivity is a mean over directions, and the single index and the reflectance follow from the mean electronic permittivity. The principal indices are listed lowest first, and the birefringence is their spread.", "Tensors have x along a and y in the plane of a and b, and a Born tensor is that of the atom at its site's listed position, with a row for each direction of the field. An element's sites are numbered in the structure's order.", "The structure's stability wasn't tested in HSE06.", "The remaining notes are on the crystal's structure and ground state.", "The gap in r²SCAN is typically 20 to 30% too narrow, by our tests."], "caution": "Some of these results are doubtful; see the notes after them.", "values": {"electronic_permittivity": 3.39, "refractive_index": 1.84, "principal_refractive_indices": [1.838, 1.841, 1.841], "birefringence": 0.003, "reflectance_below_the_gap": 0.087, "electronic_polarisability_Å3_per_formula_unit": 8.0, "electronic_permittivity_tensor": [[3.39, 0, 0], [0, 3.39, 0], [0, 0, 3.38]], "born_charges_e": [{"site": "Mg", "mean": 2.1, "tensor": [[2.12, 0, 0.08], [0, 2.05, 0], [0.03, 0, 2.11]]}, {"site": "In", "mean": 2.95, "tensor": [[2.96, -0.01, -0.01], [-0.01, 2.96, 0.01], [-0.01, 0.01, 2.94]]}, {"site": "Al", "mean": 3.11, "tensor": [[2.97, 0, -0.02], [0, 3.29, 0], [-0.1, 0, 3.07]]}, {"site": "O1", "mean": -2.01, "tensor": [[-2.3, -0.2, -0.26], [-0.17, -1.86, 0.02], [-0.27, -0.04, -1.87]]}, {"site": "O2", "mean": -2.07, "tensor": [[-1.83, 0.18, -0.06], [0.16, -2.19, -0.25], [0, -0.27, -2.19]]}]}, "structure": {"cell": {"a": 6.01, "c": 8.382}, "sites": [["Mg", "4a", 0, 0.2541, 0], ["In", "4c", 0.2503, 0.2503, 0.375], ["Al", "4b", 0.5, 0.2535, 0], ["O", "8d", 0.039, 0.2668, 0.7528], ["O", "8d", 0.2671, 0.4764, 0.9782]], "relaxed_in": "r²SCAN", "starting_structure": "a calculated one from the Open Quantum Materials Database"}, "ground_state": {"method": "r²SCAN", "program": "dft", "energy_above_hull_meV_per_atom": 26, "magnetic_order": "none"}, "notes_on_the_results": {"notes": ["Those differ slightly, which adds to the error of any difference between the runs, and can by itself fail a check.", "The field's k-mesh was a little too coarse. So HSE06's response is corrected by two thirds of the change that r²SCAN shows from that mesh to a converged one, since HSE06's electronic permittivity changed by about that share in our tests. Uncorrected, the mean electronic permittivity is 3.33."]}, "run_times": {"this_property": ["HSE06 single point (28 atoms, 8 k-points): 11 s on 16 vCPUs (AMD EPYC).", "HSE06 DFPT permittivity and Born charges with their ground state (28 atoms, 8 k-points): 8.0 min on 16 vCPUs (Intel Xeon).", "r²SCAN DFPT permittivity and Born charges with their ground state (28 atoms, 8 k-points): 2.5 min on 4 vCPUs (Intel Xeon).", "r²SCAN DFPT permittivity and Born charges with their ground state (28 atoms, 36 k-points, further k-points of its own for the field's response): 23 s on 16 vCPUs (AMD EPYC).", "Together these used 2.5 vCPU-hours."]}}